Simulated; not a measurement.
{"material": "amorphous SiO₂/largely crystalline HfO₂ with an oxide layer of 75% In and 25% Ta", "family": "dipole layers between amorphous silica and largely crystalline hafnia", "design": {"dopant": "Ta", "codopant": "In", "share": 75}, "added_cations_1e14_per_cm2": {"In": 5.44, "Ta": 1.81}, "method": "Learned potentials made this structure. NEP89 quenched the two films, and PET-MAD relaxed them, and then, with every mass set to 25 u, melted the middle of the stack at 5000 K, held it at 3200 K for 4.5 ps, cooled it to 1400 K in 9 ps and then to 100 K, and relaxed it. r²SCAN at 500 eV (PAW, Γ point, dipole correction) then relaxed it for up to 12 steps, towards 0.12 eV/Å. Atoms tagged 0 stayed where the potentials put them, and those tagged 2 moved as one body. The undoped stacks' and crystalline oxides' values were calculated beforehand in the DFT code, with the same PAW files. A threshold shift is the vacuum step of a blank, which is the same stack with a layer of HfO₂, less this stack's.", "check_against_measurements": "This method missed its check: for six elements, differences between mean shifts were 0.32 V off, where 0.25 was allowed and predicting no change gives 0.44. That supports a large change's direction, and not its size. The other quantities are unchecked. No measured shift was compared for In.", "limits": "There is no silicon channel, gate metal or fixed charge, and the layer was put at the interface by hand. The potentials have no explicit long-range electrostatics. PET-MAD's energies favour large dipoles more than r²SCAN's do, so it probably exaggerates differences between layers. The slab's free faces can set its gap. The melt's height is fixed by an assumed volume for each oxide, which the added thickness mostly repeats.", "note": "This is one small glass. Its step scatters from glass to glass by 0.6 to 1.2 V, depending on the layer, so only the mean of many is a prediction. A state's shares are as the DFT code divides it among the atoms, and another division would give other shares.", "zero_of_the_shifts": "The blank only adds HfO₂ to HfO₂, which should shift nothing, yet its vacuum step lies 0.26 ± 0.05 V from that of the stack with no layer, for an unknown cause. So the zero of these shifts is unsure by about that much, and those from the blank were mostly more negative than the measured ones. This layer's mean shift is negative from the blank and positive from the stack with no layer, so the calculation doesn't show which way it moves a threshold.", "threshold_shift_of_all_cells_V": {"mean": -0.159, "standard_error": 0.066, "cells": 127, "mean_from_the_stack_with_no_layer": 0.106}, "r2SCAN": {"vacuum_step_hafnia_less_silica_eV": -0.86, "slab_gap_eV": 2.952, "highest_filled_state_shares": {"Si": 0.0, "O": 0.95, "Hf": 0.04, "In": 0.0, "Ta": 0.0}, "lowest_empty_state_shares": {"Si": 0.03, "O": 0.52, "Hf": 0.04, "In": 0.37, "Ta": 0.05}, "threshold_shift_V": -1.006, "largest_force_left_eV_per_angstrom": 0.087, "dopants": {"In": {"effective_coordination_number": 4.66, "oxygen_bond_angstrom": 2.114, "share_of_its_oxygens_on_Si": 0.46, "share_of_its_oxygens_on_Hf": 0.67}, "Ta": {"effective_coordination_number": 5.35, "oxygen_bond_angstrom": 1.96, "share_of_its_oxygens_on_Si": 0.17, "share_of_its_oxygens_on_Hf": 0.75}}, "Si_O_Si_bridges": 41, "oxygens_on_one_Si": 14, "O_O_bonds": 0}, "structure_from_the_learned_potentials": {"cell_angstrom": [10.5, 10.5, 29.0], "elements": "Si O O O O Si O Si O O O O O O O O Si O O O O Si Si O Si Si Si Si O O O O O O O O O Si O O O Si Si O O O Si O Si Si Si Si O O Si O O O O O O O Si Si O O Si Si O Si O O O O O O O Hf O O O O O O Hf Hf Hf Hf Hf Hf Hf O O Hf Hf Hf Hf Hf Hf Hf Hf Hf Hf O O O O O Hf O O O Hf O O Hf O O O O O O O O O O O O O Hf O O Hf O O O O O Hf O O O O O In O O O In O Ta O O O O In O In In O In Ta O O O O", "tags": "0000011001100101111111111000100010000001101111100111010010010100111111102211121211121211122221211111122122122111212211122212221222112222111221121111111111111111111111", "positions_angstrom": [[9.438, 1.567, 7.267], [3.667, 6.087, 7.426], [10.252, 8.343, 5.646], [7.912, 2.169, 7.42], [0.241, 3.894, 8.548], [9.808, 9.378, 11.689], [6.925, 2.752, 10.978], [0.986, 3.529, 7.174], [6.335, 0.138, 7.181], [6.853, 5.366, 11.148], [5.697, 0.442, 11.431], [3.45, 8.221, 8.95], [4.907, 9.695, 5.289], [10.205, 0.325, 11.079], [9.073, 8.654, 8.146], [2.698, 4.251, 11.781], [1.713, 5.5, 11.958], [9.146, 4.205, 10.678], [0.865, 5.628, 10.579], [5.165, 3.274, 13.901], [0.216, 8.969, 12.951], [6.323, 6.784, 10.654], [7.716, 4.051, 11.455], [0.736, 5.248, 13.224], [10.178, 4.968, 9.654], [6.342, 1.71, 7.536], [2.511, 9.424, 8.359], [1.383, 8.343, 5.85], [7.134, 3.954, 15.596], [2.467, 2.821, 7.297], [5.47, 8.047, 7.23], [5.261, 2.635, 6.72], [7.183, 1.615, 14.293], [9.355, 0.16, 6.486], [1.267, 4.969, 6.5], [10.402, 2.577, 6.411], [9.43, 6.233, 8.886], [3.481, 10.419, 5.701], [10.253, 1.352, 8.661], [1.766, 10.289, 9.487], [5.288, 6.491, 9.448], [2.72, 5.62, 6.18], [2.84, 2.662, 11.487], [5.703, 7.549, 11.955], [5.836, 1.649, 9.031], [2.992, 1.952, 12.936], [10.177, 5.915, 14.254], [7.583, 8.795, 5.901], [6.082, 9.27, 6.366], [5.677, 1.795, 10.605], [3.844, 2.355, 14.264], [8.978, 7.688, 9.399], [2.229, 6.995, 5.416], [9.962, 8.262, 10.539], [9.071, 9.065, 6.557], [2.196, 9.582, 5.131], [0.297, 7.248, 15.039], [1.453, 8.596, 7.456], [3.56, 4.339, 5.513], [7.489, 7.714, 10.028], [3.37, 10.364, 7.342], [8.275, 7.343, 16.045], [4.518, 7.212, 8.238], [3.714, 2.834, 6.2], [7.777, 3.862, 13.07], [8.948, 6.609, 13.49], [3.96, 9.887, 14.962], [6.787, 3.256, 14.234], [4.229, 2.52, 10.716], [0.687, 0.929, 9.927], [1.559, 2.116, 10.632], [3.457, 1.497, 5.27], [0.241, 9.771, 21.842], [3.746, 1.997, 22.051], [8.269, 1.391, 16.683], [1.796, 5.103, 16.614], [1.825, 5.792, 19.135], [7.244, 0.524, 23.431], [5.15, 6.0, 19.905], [7.24, 9.77, 21.844], [9.935, 10.042, 15.349], [7.096, 9.361, 14.708], [0.307, 2.512, 14.621], [5.492, 6.931, 23.862], [8.81, 2.121, 18.52], [3.744, 0.523, 23.43], [6.553, 0.389, 16.098], [6.359, 7.682, 16.574], [8.969, 8.419, 14.454], [1.992, 8.362, 22.327], [8.993, 3.115, 22.347], [8.991, 4.489, 23.816], [1.994, 1.674, 23.866], [0.067, 4.663, 19.704], [5.493, 8.361, 22.327], [7.417, 9.704, 19.598], [2.486, 1.731, 18.877], [3.729, 9.272, 19.367], [2.123, 7.013, 17.204], [3.549, 4.872, 19.793], [6.949, 5.177, 19.747], [7.242, 5.781, 23.441], [3.742, 5.782, 23.441], [5.618, 8.854, 20.057], [8.992, 6.93, 23.862], [5.491, 9.736, 23.794], [0.784, 8.501, 17.8], [1.99, 4.489, 23.816], [5.494, 3.113, 22.348], [7.216, 3.591, 18.413], [8.946, 5.724, 19.686], [3.855, 3.404, 18.401], [0.242, 5.78, 23.44], [1.311, 0.652, 19.916], [3.741, 4.521, 21.862], [0.244, 0.524, 23.43], [9.387, 0.219, 18.885], [5.508, 1.805, 16.972], [4.365, 0.969, 19.46], [0.242, 4.522, 21.86], [5.492, 4.489, 23.815], [7.243, 4.523, 21.861], [2.072, 8.522, 20.222], [0.243, 2.0, 22.051], [8.996, 9.734, 23.795], [1.991, 6.93, 23.86], [9.926, 4.801, 15.412], [3.743, 7.245, 22.045], [0.242, 7.244, 22.043], [8.993, 8.36, 22.327], [5.756, 6.613, 15.082], [3.748, 7.711, 18.078], [1.995, 3.113, 22.347], [8.994, 1.673, 23.869], [7.242, 7.244, 22.044], [7.245, 1.999, 22.052], [1.944, 3.354, 20.183], [2.985, 7.298, 15.347], [0.284, 9.46, 19.703], [5.496, 1.674, 23.869], [1.994, 9.736, 23.795], [8.977, 8.564, 20.211], [10.027, 3.798, 17.768], [3.738, 9.77, 21.842], [1.066, 10.274, 16.649], [5.528, 3.526, 20.3], [2.658, 6.783, 12.433], [8.381, 9.384, 12.483], [1.816, 8.204, 13.883], [6.994, 9.485, 17.604], [5.55, 2.322, 18.76], [4.537, 0.917, 14.747], [2.819, 3.018, 15.32], [9.309, 3.081, 20.223], [6.86, 6.225, 17.908], [6.26, 9.504, 12.67], [4.258, 9.067, 13.572], [4.44, 6.877, 13.651], [8.284, 5.166, 16.738], [4.937, 9.402, 16.148], [9.19, 1.407, 14.794], [1.042, 3.484, 16.08], [7.065, 1.202, 19.362], [2.81, 10.404, 17.873], [2.34, 9.965, 15.024], [1.173, 1.91, 17.251]]}, "structure_after_r2SCAN": {"cell_angstrom": [10.5, 10.5, 29.0], "elements": "Si O O O O Si O Si O O O O O O O O Si O O O O Si Si O Si Si Si Si O O O O O O O O O Si O O O Si Si O O O Si O Si Si Si Si O O Si O O O O O O O Si Si O O Si Si O Si O O O O O O O Hf O O O O O O Hf Hf Hf Hf Hf Hf Hf O O Hf Hf Hf Hf Hf Hf Hf Hf Hf Hf O O O O O Hf O O O Hf O O Hf O O O O O O O O O O O O O Hf O O Hf O O O O O Hf O O O O O In O O O In O Ta O O O O In O In In O In Ta O O O O", "tags": "0000011001100101111111111000100010000001101111100111010010010100111111102211121211121211122221211111122122122111212211122212221222112222111221121111111111111111111111", "positions_angstrom": [[9.438, 1.567, 7.267], [3.667, 6.087, 7.426], [10.252, 8.343, 5.646], [7.912, 2.169, 7.42], [0.241, 3.894, 8.548], [9.821, 9.419, 11.655], [7.004, 2.644, 11.0], [0.986, 3.529, 7.174], [6.335, 0.138, 7.181], [6.838, 5.272, 11.023], [5.665, 0.37, 11.348], [3.45, 8.221, 8.95], [4.907, 9.695, 5.289], [10.219, 0.37, 11.062], [9.073, 8.654, 8.146], [2.723, 4.261, 11.725], [1.74, 5.507, 11.898], [9.173, 4.182, 10.659], [0.882, 5.635, 10.528], [5.149, 3.288, 13.82], [0.238, 9.012, 12.899], [6.341, 6.732, 10.627], [7.737, 4.006, 11.412], [0.756, 5.259, 13.158], [10.183, 4.971, 9.641], [6.342, 1.71, 7.536], [2.511, 9.424, 8.359], [1.383, 8.343, 5.85], [7.103, 3.952, 15.531], [2.467, 2.821, 7.297], [5.47, 8.047, 7.23], [5.261, 2.635, 6.72], [7.176, 1.63, 14.183], [9.355, 0.16, 6.486], [1.267, 4.969, 6.5], [10.402, 2.577, 6.411], [9.43, 6.233, 8.886], [3.481, 10.419, 5.701], [10.253, 1.352, 8.661], [1.768, 10.286, 9.485], [5.288, 6.482, 9.431], [2.72, 5.62, 6.18], [2.871, 2.676, 11.44], [5.749, 7.475, 11.944], [5.838, 1.67, 9.019], [2.975, 1.954, 12.881], [10.182, 5.943, 14.158], [7.583, 8.795, 5.901], [6.082, 9.27, 6.366], [5.704, 1.765, 10.596], [3.843, 2.354, 14.198], [8.984, 7.688, 9.396], [2.229, 6.995, 5.416], [9.966, 8.292, 10.516], [9.071, 9.065, 6.557], [2.196, 9.582, 5.131], [0.306, 7.267, 14.951], [1.453, 8.596, 7.456], [3.56, 4.339, 5.513], [7.5, 7.684, 10.025], [3.37, 10.364, 7.342], [8.274, 7.369, 15.973], [4.518, 7.212, 8.238], [3.714, 2.834, 6.2], [7.777, 3.901, 13.03], [8.967, 6.654, 13.386], [3.974, 9.891, 14.873], [6.769, 3.266, 14.164], [4.293, 2.547, 10.73], [0.707, 0.947, 9.91], [1.605, 2.138, 10.562], [3.457, 1.497, 5.27], [0.256, 9.816, 21.709], [3.761, 2.042, 21.918], [8.293, 1.426, 16.553], [1.79, 5.13, 16.467], [1.846, 5.821, 18.993], [7.259, 0.569, 23.298], [5.174, 6.037, 19.809], [7.255, 9.815, 21.711], [9.939, 10.078, 15.256], [7.098, 9.364, 14.632], [0.307, 2.546, 14.503], [5.507, 6.976, 23.729], [8.828, 2.16, 18.393], [3.759, 0.568, 23.297], [6.574, 0.411, 15.994], [6.346, 7.711, 16.516], [8.98, 8.444, 14.398], [2.007, 8.407, 22.194], [9.008, 3.16, 22.214], [9.006, 4.534, 23.683], [2.009, 1.719, 23.733], [0.087, 4.704, 19.577], [5.508, 8.406, 22.194], [7.438, 9.749, 19.479], [2.502, 1.781, 18.744], [3.742, 9.319, 19.239], [2.134, 7.036, 17.108], [3.586, 4.904, 19.667], [6.967, 5.204, 19.635], [7.257, 5.826, 23.308], [3.757, 5.826, 23.308], [5.632, 8.909, 19.925], [9.007, 6.975, 23.729], [5.506, 9.78, 23.661], [0.806, 8.529, 17.668], [2.006, 4.534, 23.682], [5.509, 3.158, 22.214], [7.228, 3.621, 18.289], [8.968, 5.758, 19.562], [3.879, 3.439, 18.266], [0.257, 5.825, 23.307], [1.358, 0.687, 19.796], [3.756, 4.566, 21.729], [0.258, 0.569, 23.297], [9.412, 0.267, 18.771], [5.52, 1.83, 16.84], [4.385, 1.009, 19.322], [0.257, 4.567, 21.727], [5.507, 4.534, 23.682], [7.258, 4.568, 21.728], [2.086, 8.558, 20.09], [0.258, 2.044, 21.918], [9.01, 9.779, 23.662], [2.006, 6.975, 23.727], [9.901, 4.824, 15.299], [3.758, 7.29, 21.912], [0.257, 7.289, 21.91], [9.008, 8.405, 22.194], [5.772, 6.619, 15.039], [3.771, 7.739, 17.959], [2.01, 3.158, 22.214], [9.009, 1.718, 23.736], [7.257, 7.289, 21.911], [7.26, 2.044, 21.919], [1.963, 3.399, 20.048], [2.998, 7.294, 15.251], [0.304, 9.506, 19.581], [5.511, 1.718, 23.736], [2.009, 9.781, 23.662], [8.998, 8.61, 20.082], [10.044, 3.838, 17.645], [3.753, 9.814, 21.709], [1.08, 10.31, 16.538], [5.529, 3.568, 20.165], [2.675, 6.79, 12.352], [8.392, 9.435, 12.437], [1.833, 8.21, 13.791], [7.026, 9.515, 17.493], [5.568, 2.362, 18.618], [4.553, 0.916, 14.641], [2.828, 3.003, 15.265], [9.32, 3.117, 20.094], [6.858, 6.245, 17.817], [6.265, 9.467, 12.61], [4.289, 9.043, 13.504], [4.443, 6.843, 13.61], [8.266, 5.192, 16.62], [4.944, 9.425, 16.073], [9.193, 1.429, 14.653], [1.023, 3.514, 15.968], [7.082, 1.242, 19.231], [2.831, 10.452, 17.736], [2.357, 9.967, 14.92], [1.146, 1.944, 17.156]]}, "run_times": ["melt and quench of 2 cells with the learned potential PET-MAD, 64 runs (166 atoms): 2,047 to 6,101 s each on 4 vCPUs (AMD EPYC, Intel Xeon).", "r²SCAN relaxation, 128 runs (166 atoms): 127 to 1,337 s each on 16 vCPUs (AMD EPYC, Intel Xeon).", "HSE06 single point, 4 runs (166 atoms): 655 to 1,292 s each on 16 vCPUs (AMD EPYC, Intel Xeon)."]}